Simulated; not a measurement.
{"formula": "LaGa4Al", "space_group": "Cmcm", "property": "electric field gradients and quadrupole couplings", "method": {"name": "r²SCAN", "program": "dft", "known_error": "In our tests on 74 crystals, 83 quadrupole couplings of various elements lay typically 10% from the measured ones, and within 25% four times in five, though small ones can be far off."}, "notes": ["The gradients are for atoms at rest. Vzz is the tensor's principal value of largest size. A coupling is the size of eQVzz/h, for the isotope's tabulated quadrupole moment Q (Stone, IAEA, INDC(NDS)-0833, 2021). A site's number counts its element's sites in the structure's order."], "caution": "Some of these results are doubtful; see the notes after them.", "structure": {"cell": {"a": 4.452, "b": 16.625, "c": 6.56}, "sites": [["La", "4c", 0, 0.3869, 0.25], ["Ga", "4a", 0, 0, 0], ["Ga", "4c", 0, 0.569, 0.25], ["Ga", "8f", 0, 0.1725, 0.0565], ["Al", "4c", 0, 0.7246, 0.25]], "relaxed_in": "r²SCAN", "starting_structure": "a calculated one from the Alexandria database"}, "values": {"sites": {"La": {"Vzz_1e21_V_per_m2": 3.07, "asymmetry": 0.37, "isotope": "139La", "quadrupole_coupling_size_MHz": 15.3, "highest_NQR_line_MHz": 3.23}, "Ga1": {"Vzz_1e21_V_per_m2": 4.9, "asymmetry": 0.12, "isotope": "69Ga", "quadrupole_coupling_size_MHz": 20.3, "highest_NQR_line_MHz": 10.2}, "Ga2": {"Vzz_1e21_V_per_m2": 5.25, "asymmetry": 0.45, "isotope": "69Ga", "quadrupole_coupling_size_MHz": 21.7, "highest_NQR_line_MHz": 11.2}, "Ga3": {"Vzz_1e21_V_per_m2": -4.9, "asymmetry": 0.52, "isotope": "69Ga", "quadrupole_coupling_size_MHz": 20.3, "highest_NQR_line_MHz": 10.6}, "Al": {"Vzz_1e21_V_per_m2": -0.78, "asymmetry": 0.41, "Vzz_axis": "along b (towards a neighbouring Ga)", "isotope": "27Al", "quadrupole_coupling_size_MHz": 2.77, "highest_NQR_line_MHz": 0.806}}}, "ground_state": {"method": "r²SCAN", "program": "dft", "energy_above_hull_meV_per_atom": 119, "magnetic_order": "none"}, "notes_on_the_results": {"notes": ["By Löwdin's projections, Al's p orbital along the axis of Vzz holds 0.71 electrons, and the two across it 0.66 each on average. These counts move charge from anions to cations, so they compare only between sites with like neighbours, and to about 0.03 electron. In our tests an imbalance of under 0.2 electron followed the gradient poorly.", "At La, Ga1, Ga2 and Ga3, a coarser mesh of k-points may change the gradient by up to a quarter, or by 0.04 × 10²¹ V/m² where it is small."]}, "run_times": {"this_property": ["r²SCAN single point with electric field gradients (12 atoms, 750 k-points): 18 s on 16 vCPUs (Intel Xeon).", "r²SCAN single point with electric field gradients (12 atoms, 360 k-points): 32 s on 4 vCPUs (Intel Xeon).", "r²SCAN single point (12 atoms, 360 k-points): 37 s on 4 vCPUs (Intel Xeon).", "Together these used 9.4 vCPU-minutes."]}}